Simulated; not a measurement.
{"formula": "V5Ge3", "space_group": "I4/mcm", "property": "relaxed structure and ground state", "method": {"name": "r²SCAN", "program": "VASP 6.6.1", "in_general": "The crystal is relaxed with density functional theory in VASP, a plane-wave PAW code, using r²SCAN, a meta-GGA functional, with spin. DFT starts from a learned potential's guess (PET-MAD or PET-OMat) where that lies near the starting structure, and from the starting structure too where the guess goes far. A few collinear magnetic orders are tried wherever a moment survives, and the relaxation keeps the starting symmetry unless such an order lowers it. All this is at 0 K, for perfectly ordered crystals, without zero-point energy, spin–orbit coupling, a Hubbard U or long-range dispersion forces. VASP gives the energies, forces and stresses, and our own optimiser moves the atoms and the cell, with the stress corrected for the finite cutoff.", "caveats": ["In our tests r²SCAN made most magnetic metals' net moments too large, a few by over half. A weak moment can be several times too large, and even a large one may not be real."]}, "notes": ["In our tests r²SCAN made most magnetic metals' net moments too large, a few by over half. A weak moment can be several times too large, and even a large one may not be real."], "structure": {"cell": {"a": 9.589, "c": 4.825}, "sites": [["V", "4b", 0, 0.5, 0.25], ["V", "16k", 0.0764, 0.2281, 0], ["Ge", "4a", 0, 0, 0.25], ["Ge", "8h", 0.1649, 0.6649, 0]], "relaxed_in": "r²SCAN", "starting_structure": "a calculated one from the Materials Project", "before_relaxation": {"space_group": "I4/mcm", "cell": {"a": 9.576, "c": 4.853}, "sites": [["V", "4b", 0, 0.5, 0.25], ["V", "16k", 0.0749, 0.2286, 0], ["Ge", "4a", 0, 0, 0.25], ["Ge", "8h", 0.1664, 0.6664, 0]]}}, "values": {"volume_Å3_per_atom": 13.86, "density_g_per_cm3": 7.08, "formation_energy_eV_per_atom": -0.426, "cohesive_energy_eV_per_atom": 4.78, "band_gap_eV": 0.0, "magnetic_order": "antiferromagnetic", "net_spin_moment_μB_per_formula_unit": 0.0, "largest_atomic_spin_moment_μB": 1.06}, "notes_on_the_results": {"notes": ["Relaxed V₅Ge₃: space group I4/mcm, 16 atoms in the primitive cell, 13.86 Å³ per atom, 7.08 g/cm³", "Neighbours: V1 has 10 V (2 at 2.41 and 8 at 2.96 Å) and 4 Ge at 2.54 Å. V2 has 6 Ge at 2.53 to 2.76 Å and 9 V at 2.65 to 3.26 Å. Ge1 has 2 Ge at 2.41 Å and 8 V at 2.60 Å. Ge2 has 10 V at 2.53 to 2.76 Å.", "Formation energy: −0.426 eV per atom, from bcc V (space group Im-3m) and Ge (space group Fd-3m).", "Cohesive energy: 4.78 eV per atom, from free atoms. The elements' own are V 4.65, Ge 3.87. These all leave out spin–orbit coupling, which usually lowers a free atom's energy more than a bound one's, and so would probably lower the crystal's cohesive energy by up to about 0.07 eV per atom.", "Magnetism: antiferromagnetic, with no net moment. Spins are opposed in all of the V2–V2 pairs at 2.65 Å and in all at 2.82 Å. The moments within atomic spheres, whose radii are about 0.4 of each atom's shortest bond and so grow with it, are V1 ±0.05, V2 ±1.06 μB.", "This is the lowest state found from ten collinear starts. On the structure relaxed from parallel spins, rougher runs with fewer k-points give the states these energies in meV per magnetic atom, by the share of V2–V2 pairs that are opposed: this order (all at 2.64 Å), −16.2; no moments, 0. With each relaxed and with the full k-points, this state lies 21 meV per magnetic atom below the state without moments. The atoms that count as magnetic here are 4/5 of the V.", "Band gap (r²SCAN): none, so it is a metal. The density of states at the Fermi level, averaged over about 0.1 eV, is 0.34 per eV per atom."]}, "run_times": {"this_calculation": ["VASP, r²SCAN single point, 5 runs (16 atoms, light settings): from 7.4 min (24 k-points, spin-polarised) to 31 min (160 k-points, spin-polarised) on 4 vCPUs, summing to 84 min.", "VASP, r²SCAN single point, 7 runs: from 12 min (16 atoms, 256 k-points) to 1.8 h (32 atoms, 80 k-points, spin-polarised, light settings) on 16 vCPUs, summing to 6.5 h.", "The learned potential PET-OMat, finite-difference Hessian to precondition DFT's relaxation, 5 runs (16 atoms): 8 to 13 s each on 4 vCPUs, summing to 51 s.", "VASP, r²SCAN relaxation, 4 runs (16 atoms, 96 k-points): from 8.3 min (3 steps) to 74 min (spin-polarised, 3 steps) on 16 vCPUs, summing to 2.7 h.", "VASP, r²SCAN relaxation (16 atoms, 256 k-points, spin-polarised, 5 steps): 4.0 h on 32 vCPUs (AMD EPYC).", "VASP, r²SCAN single point with band energies (16 atoms, 256 k-points, bands at 101 k-points, spin-polarised): 30 min on 32 vCPUs (Intel Xeon).", "Together these used 297 vCPU-hours."]}}